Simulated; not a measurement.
{"material": "amorphous SiO₂/largely crystalline HfO₂ with an oxide layer of 75% Ga and 25% Y", "family": "dipole layers between amorphous silica and largely crystalline hafnia", "design": {"dopant": "Ga", "codopant": "Y", "share": 25}, "added_cations_1e14_per_cm2": {"Ga": 5.44, "Y": 1.81}, "method": "Learned potentials made this structure. NEP89 quenched the two films, and PET-MAD relaxed them, and then, with every mass set to 25 u, melted the middle of the stack at 5000 K, held it at 3200 K for 4.5 ps, cooled it to 1400 K in 9 ps and then to 100 K, and relaxed it. r²SCAN at 500 eV (PAW, Γ point, dipole correction) then relaxed it for up to 12 steps, towards 0.12 eV/Å. Atoms tagged 0 stayed where the potentials put them, and those tagged 2 moved as one body. The undoped stacks' and crystalline oxides' values were calculated beforehand in the DFT code, with the same PAW files. A threshold shift is the vacuum step of a blank, which is the same stack with a layer of HfO₂, less this stack's.", "check_against_measurements": "This method missed its check: for six elements, differences between mean shifts were 0.32 V off, where 0.25 was allowed and predicting no change gives 0.44. That supports a large change's direction, and not its size. The other quantities are unchecked. No measured shift was compared for Ga. Measured with Y alone, in other stacks: −0.14 V for 0.1 nm of its oxide, and −0.22 V for 0.7 nm (Zheng et al., IEEE Transactions on Electron Devices, 2022).", "limits": "There is no silicon channel, gate metal or fixed charge, and the layer was put at the interface by hand. The potentials have no explicit long-range electrostatics. PET-MAD's energies favour large dipoles more than r²SCAN's do, so it probably exaggerates differences between layers. The slab's free faces can set its gap. The melt's height is fixed by an assumed volume for each oxide, which the added thickness mostly repeats.", "note": "This is one small glass. Its step scatters from glass to glass by 0.6 to 1.2 V, depending on the layer, so only the mean of many is a prediction. A state's shares are as the DFT code divides it among the atoms, and another division would give other shares.", "zero_of_the_shifts": "The blank only adds HfO₂ to HfO₂, which should shift nothing, yet its vacuum step lies 0.26 ± 0.05 V from that of the stack with no layer, for an unknown cause. So the zero of these shifts is unsure by about that much, and those from the blank were mostly more negative than the measured ones. This layer's mean shift is negative from the blank and positive from the stack with no layer, so the calculation doesn't show which way it moves a threshold.", "threshold_shift_of_all_cells_V": {"mean": -0.03, "standard_error": 0.063, "cells": 128, "mean_from_the_stack_with_no_layer": 0.234}, "r2SCAN": {"vacuum_step_hafnia_less_silica_eV": -2.22, "slab_gap_eV": 3.551, "highest_filled_state_shares": {"Si": 0.04, "O": 0.95, "Hf": 0.0, "Ga": 0.0, "Y": 0.01}, "lowest_empty_state_shares": {"Si": 0.02, "O": 0.52, "Hf": 0.08, "Ga": 0.36, "Y": 0.02}, "threshold_shift_V": 0.746, "largest_force_left_eV_per_angstrom": 0.215, "dopants": {"Ga": {"effective_coordination_number": 4.21, "oxygen_bond_angstrom": 1.89, "share_of_its_oxygens_on_Si": 0.29, "share_of_its_oxygens_on_Hf": 0.47}, "Y": {"effective_coordination_number": 4.47, "oxygen_bond_angstrom": 2.217, "share_of_its_oxygens_on_Si": 0.44, "share_of_its_oxygens_on_Hf": 0.22}}, "Si_O_Si_bridges": 44, "oxygens_on_one_Si": 8, "O_O_bonds": 0}, "structure_from_the_learned_potentials": {"cell_angstrom": [10.5, 10.5, 29.0], "elements": "Si Si O O O O O Si O O Si O O O Si O O O Si O O Si Si O O O O Si O O O O Si O Si O Si O Si O O O O O Si O Si Si Si O O Si Si O O O O O O Si O O O O O Si O Si Si O Si O O O O Hf O Hf Hf Hf O O O O O O Hf Hf Hf O O O Hf Hf Hf O O O O O Hf O O O O Hf Hf O O Hf O Hf O O O Hf Hf O O O Hf Hf O O Hf O Hf Hf O Hf O Hf O O O O O O O O O O O O O Ga O O Ga O Ga O O O O O Ga Y Ga Y O O Ga O", "tags": "00011101010000001100100100011011000111101101111110000000010110110001011022212212211211211212211211212222111122221212121212111122212211111111222211111111111111111111", "positions_angstrom": [[7.484, 8.54, 6.356], [7.099, 0.85, 6.345], [1.597, 6.34, 6.014], [6.321, 8.792, 11.314], [7.568, 5.903, 12.479], [9.138, 8.228, 11.422], [4.735, 9.194, 9.023], [2.03, 9.418, 11.757], [6.748, 2.186, 5.479], [8.246, 0.165, 11.69], [2.865, 2.581, 6.481], [6.34, 3.605, 7.589], [8.898, 7.745, 6.403], [1.711, 3.65, 6.045], [1.023, 4.974, 6.656], [5.766, 0.5, 7.245], [2.775, 5.261, 12.367], [7.325, 3.295, 12.158], [5.43, 6.338, 6.12], [4.28, 2.982, 5.841], [5.267, 4.928, 12.227], [6.027, 9.98, 8.495], [9.657, 0.68, 8.175], [10.006, 2.473, 11.67], [5.428, 6.012, 7.735], [2.886, 7.628, 7.971], [1.308, 4.886, 8.258], [3.881, 4.21, 11.86], [1.189, 6.411, 10.67], [9.919, 5.189, 6.464], [6.609, 0.351, 9.71], [0.721, 6.278, 13.433], [6.574, 5.019, 8.372], [10.076, 2.051, 8.97], [5.82, 3.424, 6.048], [1.602, 2.889, 10.282], [6.656, 10.366, 11.254], [3.782, 2.703, 12.532], [1.74, 6.492, 12.207], [6.456, 7.503, 5.69], [3.779, 1.385, 10.281], [10.013, 4.546, 9.979], [7.07, 8.876, 7.904], [2.226, 8.015, 12.562], [6.751, 4.66, 11.627], [6.667, 4.896, 10.001], [0.36, 6.913, 14.891], [4.038, 1.219, 11.879], [9.51, 9.744, 10.995], [3.097, 2.569, 8.081], [2.08, 8.963, 5.885], [1.762, 10.338, 6.715], [2.645, 7.499, 6.366], [8.332, 1.097, 7.365], [2.472, 10.2, 8.159], [7.482, 9.965, 5.545], [10.321, 6.966, 8.415], [2.502, 8.898, 10.318], [4.007, 6.961, 5.677], [0.461, 5.744, 9.385], [2.986, 0.078, 12.39], [2.395, 1.121, 5.961], [9.512, 10.068, 9.387], [3.867, 4.0, 10.238], [0.201, 0.15, 7.045], [9.241, 6.435, 7.293], [7.943, 5.784, 7.985], [10.485, 2.973, 10.249], [3.154, 8.936, 8.893], [0.503, 9.996, 11.627], [3.057, 2.71, 9.657], [5.884, 4.93, 5.392], [5.585, 4.077, 21.591], [5.587, 7.578, 21.585], [8.112, 0.584, 21.785], [0.04, 7.515, 19.464], [8.11, 7.582, 21.782], [4.328, 0.578, 23.168], [5.314, 0.593, 19.492], [9.578, 4.08, 23.18], [2.858, 7.575, 21.776], [6.634, 7.654, 17.916], [1.468, 2.266, 19.906], [0.338, 0.591, 21.587], [0.775, 5.772, 15.987], [1.445, 5.819, 19.915], [4.33, 4.076, 23.174], [7.895, 2.36, 17.998], [2.776, 9.295, 18.357], [5.618, 2.33, 23.548], [1.452, 7.631, 18.058], [0.334, 4.078, 21.597], [9.578, 7.581, 23.169], [7.869, 5.866, 18.07], [0.014, 4.07, 19.438], [3.179, 2.324, 23.603], [1.518, 9.395, 19.943], [9.209, 4.134, 17.537], [0.37, 9.332, 23.531], [6.681, 0.484, 17.982], [1.747, 9.328, 22.064], [0.336, 7.577, 21.587], [2.862, 0.581, 21.778], [3.18, 9.326, 23.589], [6.716, 4.072, 17.972], [0.082, 0.585, 19.476], [5.323, 4.08, 19.445], [3.869, 0.614, 17.965], [8.429, 5.836, 23.602], [9.582, 0.582, 23.172], [5.589, 0.588, 21.589], [1.742, 2.328, 22.077], [1.413, 0.475, 17.883], [5.618, 9.329, 23.536], [4.152, 5.815, 19.705], [6.994, 5.83, 22.074], [2.755, 2.359, 18.327], [8.11, 4.081, 21.794], [5.447, 9.452, 15.752], [3.18, 5.831, 23.6], [5.306, 7.564, 19.454], [6.997, 9.332, 22.072], [9.255, 0.509, 17.845], [0.509, 2.437, 15.758], [8.053, 9.264, 18.336], [6.707, 2.295, 19.826], [4.327, 7.575, 23.164], [1.742, 5.825, 22.076], [8.431, 9.331, 23.6], [2.68, 5.837, 18.286], [0.369, 5.833, 23.548], [6.994, 2.332, 22.079], [4.209, 9.319, 19.76], [9.504, 9.324, 19.76], [6.726, 9.312, 19.939], [7.526, 1.847, 15.98], [6.705, 5.869, 19.824], [1.412, 4.051, 18.008], [9.138, 7.549, 17.955], [9.419, 2.366, 19.492], [8.43, 2.33, 23.608], [5.618, 5.829, 23.54], [0.37, 2.328, 23.551], [2.859, 4.077, 21.791], [9.405, 0.182, 14.227], [8.045, 5.617, 14.365], [7.337, 8.389, 13.889], [3.875, 4.063, 17.901], [7.529, 7.761, 12.155], [7.02, 6.184, 15.844], [6.669, 0.251, 16.035], [9.041, 4.119, 14.586], [9.38, 5.733, 19.581], [9.231, 6.991, 14.727], [8.045, 9.301, 16.206], [3.884, 7.56, 17.912], [9.029, 8.918, 14.545], [8.765, 2.181, 13.288], [10.362, 4.112, 15.966], [0.068, 0.438, 16.024], [5.586, 0.737, 12.136], [4.169, 2.356, 19.764], [6.583, 8.003, 15.68], [0.5, 8.538, 15.184]]}, "structure_after_r2SCAN": {"cell_angstrom": [10.5, 10.5, 29.0], "elements": "Si Si O O O O O Si O O Si O O O Si O O O Si O O Si Si O O O O Si O O O O Si O Si O Si O Si O O O O O Si O Si Si Si O O Si Si O O O O O O Si O O O O O Si O Si Si O Si O O O O Hf O Hf Hf Hf O O O O O O Hf Hf Hf O O O Hf Hf Hf O O O O O Hf O O O O Hf Hf O O Hf O Hf O O O Hf Hf O O O Hf Hf O O Hf O Hf Hf O Hf O Hf O O O O O O O O O O O O O Ga O O Ga O Ga O O O O O Ga Y Ga Y O O Ga O", "tags": "00011101010000001100100100011011000111101101111110000000010110110001011022212212211211211212211211212222111122221212121212111122212211111111222211111111111111111111", "positions_angstrom": [[7.484, 8.54, 6.356], [7.099, 0.85, 6.345], [1.597, 6.34, 6.014], [6.301, 8.732, 11.168], [7.745, 5.678, 12.144], [9.093, 8.143, 11.323], [4.735, 9.194, 9.023], [2.009, 9.378, 11.756], [6.748, 2.186, 5.479], [8.208, 0.077, 11.631], [2.865, 2.581, 6.481], [6.34, 3.605, 7.589], [8.898, 7.745, 6.403], [1.711, 3.65, 6.045], [1.023, 4.974, 6.656], [5.766, 0.5, 7.245], [2.839, 5.25, 12.389], [7.243, 3.049, 12.028], [5.43, 6.338, 6.12], [4.28, 2.982, 5.841], [5.339, 4.848, 12.241], [6.027, 9.98, 8.495], [9.657, 0.68, 8.175], [9.976, 2.402, 11.656], [5.428, 6.012, 7.735], [2.886, 7.628, 7.971], [1.308, 4.886, 8.258], [3.924, 4.17, 11.879], [1.221, 6.376, 10.665], [9.919, 5.189, 6.464], [6.579, 0.384, 9.698], [0.738, 6.246, 13.415], [6.574, 5.019, 8.372], [10.076, 2.051, 8.97], [5.82, 3.424, 6.048], [1.598, 2.875, 10.299], [6.626, 10.312, 11.202], [3.81, 2.658, 12.555], [1.769, 6.455, 12.197], [6.456, 7.503, 5.69], [3.755, 1.357, 10.292], [10.019, 4.532, 9.991], [7.07, 8.876, 7.904], [2.248, 7.981, 12.55], [6.766, 4.457, 11.537], [6.611, 4.812, 9.959], [0.44, 6.829, 14.908], [4.008, 1.17, 11.882], [9.481, 9.675, 10.958], [3.097, 2.569, 8.081], [2.08, 8.963, 5.885], [1.762, 10.338, 6.715], [2.645, 7.499, 6.366], [8.332, 1.097, 7.365], [2.472, 10.2, 8.159], [7.482, 9.965, 5.545], [10.321, 6.966, 8.415], [2.501, 8.904, 10.319], [4.007, 6.961, 5.677], [0.461, 5.73, 9.383], [2.907, 0.077, 12.414], [2.395, 1.121, 5.961], [9.52, 10.05, 9.372], [3.874, 3.964, 10.262], [0.201, 0.15, 7.045], [9.241, 6.435, 7.293], [7.943, 5.784, 7.985], [10.477, 2.952, 10.261], [3.154, 8.936, 8.893], [0.457, 9.892, 11.654], [3.048, 2.691, 9.66], [5.884, 4.93, 5.392], [5.017, 3.633, 21.108], [5.019, 7.134, 21.101], [7.545, 0.14, 21.302], [-0.582, 7.054, 19.059], [7.542, 7.138, 21.299], [3.76, 0.134, 22.685], [4.777, 0.141, 19.005], [9.01, 3.636, 22.697], [2.29, 7.13, 21.292], [6.017, 7.261, 17.422], [0.913, 1.882, 19.458], [-0.23, 0.146, 21.104], [0.752, 5.49, 15.863], [0.884, 5.249, 19.4], [3.762, 3.632, 22.691], [7.37, 1.94, 17.506], [2.19, 8.826, 17.786], [5.05, 1.886, 23.065], [0.892, 7.182, 17.794], [-0.234, 3.634, 21.114], [9.011, 7.137, 22.686], [7.334, 5.406, 17.597], [-0.541, 3.601, 18.975], [2.611, 1.88, 23.12], [0.992, 9.041, 19.449], [8.693, 3.722, 17.116], [-0.198, 8.888, 23.048], [6.162, 0.078, 17.498], [1.179, 8.884, 21.581], [-0.232, 7.132, 21.103], [2.294, 0.137, 21.295], [2.612, 8.882, 23.106], [6.164, 3.628, 17.491], [-0.442, 0.14, 18.997], [4.76, 3.656, 18.962], [3.389, 0.201, 17.452], [7.861, 5.392, 23.119], [9.014, 0.138, 22.688], [5.021, 0.144, 21.106], [1.175, 1.884, 21.594], [0.958, 0.169, 17.467], [5.05, 8.885, 23.053], [3.591, 5.382, 19.19], [6.427, 5.386, 21.59], [2.256, 1.89, 17.909], [7.542, 3.637, 21.311], [4.919, 9.051, 15.156], [2.612, 5.387, 23.116], [4.701, 7.103, 18.956], [6.429, 8.888, 21.589], [8.825, 0.008, 17.32], [-0.097, 2.068, 15.064], [7.528, 8.884, 17.901], [6.164, 1.851, 19.34], [3.759, 7.131, 22.68], [1.174, 5.381, 21.593], [7.863, 8.887, 23.117], [2.074, 5.405, 17.718], [-0.199, 5.388, 23.065], [6.426, 1.888, 21.596], [3.639, 8.858, 19.187], [8.95, 8.904, 19.345], [6.165, 8.9, 19.465], [7.016, 1.447, 15.502], [6.139, 5.442, 19.339], [0.779, 3.465, 17.402], [8.545, 7.13, 17.556], [8.859, 1.894, 19.013], [7.863, 1.886, 23.124], [5.05, 5.385, 23.057], [-0.198, 1.884, 23.068], [2.291, 3.633, 21.308], [9.08, -0.294, 14.005], [8.016, 5.672, 14.093], [7.056, 7.614, 13.602], [3.294, 3.609, 17.443], [7.447, 7.492, 11.752], [6.802, 5.836, 15.518], [6.089, -0.118, 15.553], [8.944, 4.134, 14.326], [8.814, 5.271, 19.153], [9.292, 6.999, 14.737], [7.398, 8.906, 15.819], [3.295, 7.081, 17.348], [8.44, 8.598, 14.304], [8.709, 2.059, 13.27], [10.146, 3.776, 15.721], [-0.014, 0.021, 15.517], [5.526, 0.586, 12.14], [3.639, 1.908, 19.336], [6.005, 7.565, 15.407], [0.947, 8.302, 15.41]]}, "run_times": ["melt and quench of 2 cells with the learned potential PET-MAD, 64 runs (164 atoms): 2,656 to 9,174 s each on 4 vCPUs (AMD EPYC, Intel Xeon).", "r²SCAN relaxation, 128 runs (164 atoms): 116 to 869 s each on 16 vCPUs (AMD EPYC, Intel Xeon).", "HSE06 single point, 4 runs (164 atoms): 796 to 1,583 s each on 16 vCPUs (Intel Xeon)."]}